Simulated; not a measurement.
{"formula": "K2Ba2NpO6", "space_group": "C2/m", "property": "relaxed structure and formation energy", "method": {"name": "r²SCAN", "program": "dft", "known_error": "On compounds of Pa to Cm in our tests, with or without rVV10, it missed over 50 measured formation enthalpies by 0.07 to 0.08 eV per atom and 147 volumes by 2.2% on average."}, "notes": ["A learned potential took the relaxation's first steps, and DFT finished it. No distortion of lower symmetry was looked for, except any that an order of spins or orbitals brings, so the crystal may be unstable against one.", "The values with spin–orbit coupling rest on a further run, with no atom moved and the spins started along c. All the others leave it out. With Pa to Cm we haven't tested the coupling's effect on the formation energy against measurement, and it can differ much between functionals and between programs.", "The hull is built from a list of measured and predicted phases of these elements, in the same method. Most of those were relaxed by a learned potential and then loosely by DFT, which in a few left the potential's cell as it was.", "In our tests the cohesive energies of Th to Cm missed by up to 1 eV per atom.", "A label such as O1 counts that element's sites, in the structure's order.", "The formation energy is relative to bcc K, bcc Ba, α-Np and O₂ molecules.", "Our list of phases has no other structure of this formula, so none was compared.", "A partly filled 5f shell has several states in r²SCAN, and a calculation can end in one that is up to 0.1 eV per atom above the lowest, with another gap and another ranking of the magnetic orders.", "The moments on neptunium are the spins alone, without the orbital moment, which opposes the spin and is usually as large or larger. The real moments on neptunium, and their order, may be quite different, or they may vanish.", "Neptunium has no stable isotope, so this crystal is radioactive.", "With spin–orbit coupling a gap in r²SCAN is usually too narrow, so it needn't be nearer the real one than the gap without.", "r²SCAN can choose the wrong magnetic order, or give one to a crystal that really has none."], "caution": "Some of these results are doubtful; see the notes after them.", "structure": {"cell": {"a": 6.674, "b": 11.093, "c": 6.562, "beta": 106.12}, "sites": [["K", "4g", 0, 0.1551, 0], ["Ba", "4h", 0, 0.3385, 0.5], ["Np", "2c", 0, 0, 0.5], ["O", "4i", 0.1998, 0, 0.3098], ["O", "8j", 0.1802, 0.1392, 0.6761]], "relaxed_in": "r²SCAN", "before_relaxation": {"source": "a calculated one from the Alexandria database", "space_group": "C2/m", "cell": {"a": 6.713, "b": 11.249, "c": 6.668, "beta": 105.06}, "sites": [["K", "4g", 0, 0.1505, 0], ["Ba", "4h", 0, 0.3377, 0.5], ["Np", "2c", 0, 0, 0.5], ["O", "4i", 0.2041, 0, 0.3117], ["O", "8j", 0.1768, 0.1377, 0.6748]]}}, "values": {"formation_energy_eV_per_atom": -2.738, "energy_above_hull_meV_per_atom": 46, "cohesive_energy_eV_per_atom": 5.21, "band_gap_eV": 2.19, "gap_is_direct": false, "least_direct_gap_eV": 2.2, "density_g_per_cm3": 4.88, "volume_Å3_per_atom": 21.21, "magnetic_order": "ferromagnetic", "kind_of_order_is_decided_in_this_method": false, "net_moment_μB_per_formula_unit": 1.0, "formation_energy_with_spin_orbit_eV_per_atom": -2.764, "band_gap_with_spin_orbit_eV": 1.89, "dimensions_of_bonding": 3, "is_polar": false, "nearest_neighbours_Å": {"Np–O": 2.06, "Ba–O": 2.63, "K–O": 2.71}, "neighbours": {"K": "6 O (2 at 2.71, 2 at 2.72 and 2 at 3.43 Å) and 1 K at 3.44 Å", "Ba": "6 O (2 at 2.63, 2 at 2.71 and 2 at 2.72 Å)", "Np": "6 O (2 at 2.06 and 4 at 2.10 Å) [NpO₆ octahedron, angles 85 to 95°]", "O1": "1 Np at 2.06 Å, 2 K at 2.71 Å and 2 Ba at 2.72 Å", "O2": "1 Np at 2.10 Å, 2 Ba at 2.63 and 2.71 Å and 2 K at 2.72 and 3.43 Å"}, "shortest_distances_of_other_pairs_Å": {"Ba–Ba": 3.58, "K–Np": 3.7, "Ba–Np": 3.75, "K–Ba": 3.86}, "lowest_mixture_of_other_formulas": [{"formula": "Ba3NpO6", "space_group": "P2_1/c", "share_of_atoms": 0.455, "formation_energy_eV_per_atom": -3.199, "structure_is_from": "our own calculations"}, {"formula": "K4NpO5", "space_group": "P-1", "share_of_atoms": 0.455, "formation_energy_eV_per_atom": -2.373, "structure_is_by_analogy": true}, {"formula": "BaO", "space_group": "Fm-3m", "share_of_atoms": 0.091, "formation_energy_eV_per_atom": -2.759, "structure_is_from": "the Materials Project"}], "energy_above_that_mixture_meV_per_atom": 46}, "notes_on_the_results": {"notes": ["The lowest orders that were compared lie within 1 meV per magnetic atom of each other, so in this method the crystal would order only below about 10 K, if at all, unless other pairs of spins couple more strongly.", "Through its 6 O, Ba shares edges with 3 Ba and 3 Np. Through its 6 O, Np shares edges with 6 Ba. That count leaves out K.", "The magnetic order is undecided, since the lowest states are too close to rank with confidence.", "The band gap is indirect, from Γ to the zone-boundary point k = (0, 1, 0). Both edges of the gap belong to the majority spin. The least direct gap within one spin lies at the zone-boundary point k = (0, 1, 0). r²SCAN puts the filled 5f levels of neptunium too high and the empty ones too low, so the real gap may be much wider than r²SCAN's, as it was by 1.5 to 2 eV in our tests of three dioxides. Here k is in the reciprocal axes of the conventional cell."]}, "run_times": {"relaxation_and_ground_state": ["The learned potential PET-OMat, first guess at the structure, which DFT may not use (11 atoms): 9 s on 4 vCPUs (Intel Xeon).", "r²SCAN single point, 10 runs: from 5 s (11 atoms, 3×3×3 k-mesh, light settings) to 27 s (22 atoms, 12 k-points, spin-polarised, light settings) on 4 vCPUs, summing to 2.9 min.", "r²SCAN single point, 11 runs (spin-polarised): from 12 s (11 atoms, 192 k-points) to 32 s (22 atoms, 18 k-points, light settings) on 16 vCPUs, summing to 4.2 min.", "r²SCAN relaxation (11 atoms, 36 k-points, spin-polarised, 7 steps): 41 s on 16 vCPUs (Intel Xeon).", "r²SCAN single point with band energies, 2 runs (11 atoms, 192 k-points, spin-polarised): 21 s (bands at 10 k-points) and 32 s (bands at 75 k-points) on 16 vCPUs (Intel Xeon).", "r²SCAN single point with band energies (11 atoms, 3×3×3 k-mesh, bands at 10 k-points, spin-polarised): 13 s on 4 vCPUs (AMD EPYC).", "r²SCAN+SOC single point with band energies, 2 runs (11 atoms, 3×3×3 k-mesh): 29 s (bands at 10 k-points) and 1.9 min (with a search for the band edges over many further k-points) on 16 vCPUs (Intel Xeon).", "Together these used 2.4 vCPU-hours."]}}